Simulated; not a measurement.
{"property": "adsorption energy", "adsorbate": "SiMe3F", "adsorbate_name": "fluorotrimethylsilane", "adsorbate_formula": "C3H9FSi", "surface": "bare cubic TaN(100), distorted", "series": ["Adsorption of trimethylsilyl compounds, Me3SiX, on bare cubic TaN(100), distorted, changing the group X"], "definition": "The energy of the slab with one adsorbate, less those of the relaxed clean slab and the free adsorbate, so that a negative one means binding. It has no zero-point, thermal or spin–orbit term.", "method": "Plane-wave PAW DFT, with a dipole correction and Gaussian smearing of 0.2 eV, extrapolated to none. r²SCAN+rVV10 relaxed the slabs at a cutoff of 570 eV with a Γ-centred 3×3 mesh. rev-vdW-DF2 and vdW-DF2 each relaxed the lowest structure and its references again, with no search of its own (so a looser form may be lower in it) and with the slab scaled to its own lattice, at 510 eV (570 for vdW-DF2). The free adsorbate is in a box, at Γ with 0.01 eV of smearing, relaxed from a conformer that the learned potential OrbMol chose. The DFT code's cutoffs are the middle of a smooth edge, and its single points have its search for lower electronic states. The slab's runs have no spin.", "slab": "The slab was cut from the bulk crystal, with 3 atomic layers. The lowest is held at the bulk's places. The best arrangements from annealing with the learned potential PET-MAD-S were at most 0.01 eV lower in DFT. Its cell has 48 Ta and 48 N, and one adsorbate on one side, which is 0.65 per nm².", "search": "The learned potential PET-MAD with D3 and another learned potential proposed poses from 240 starts and 48 further moves. DFT took a few steps in 12 trials, and went on to relax 5. The search was for the whole molecule, and didn't look for its reactions, whose products may lie much lower. Starts were put in contact, so a barrier may lie between the gas and a structure here.", "known_errors": "Against 5 measured energies of small molecules on RuO₂, IrO₂ and TiN, r²SCAN+rVV10 failed our check. It missed them by 0.47 eV on average (41% of their mean), mostly binding too strongly. The other methods' errors in the energies were 31% in rev-vdW-DF2, 17% in vdW-DF2 and 36% in RPBE. None of those adsorbates had F or Si. Against the RPA on its own structures, on Cu, Ru, Mo and TiN, r²SCAN+rVV10 bound molecules more strongly by 0.42 eV on average (44%, in 38 cases), and atoms and radicals by 0.45 eV (12%, in 17). rev-vdW-DF2 did so by 21% and 13%. In 70 random cases, two searches that were at least as thorough as this one differed by over 0.05 eV in five (by up to 1.2 eV, or about 50%), and in a sixth only one of them found a minimum with the molecule whole. So a lower structure is missed in a few per cent or more. In 25 cases, 1.3 to 2 times the area moved the energy by 0.02 eV on average (1%), and 0.19 at most. On ten metallic faces two more held layers moved CO's and O's energies by 0.06 eV on average (2%), and by 0.13 at most. ", "notes": ["Real cubic TaN has vacancies. This perfect, thin slab distorts, which lifts one top N in four and lowers the energy by about 0.17 eV for each top Ta. That pattern is this cell's, not a measured one, and an adsorbate can change it.", "The energies here count from a higher, metastable form."], "adsorption_energy_eV": {"r²SCAN+rVV10": -0.93, "rev-vdW-DF2": -0.71, "vdW-DF2": -0.7}, "agreement": "The 3 functionals agree on the sign. They span 0.23 eV, or 25% of r²SCAN+rVV10's value.", "lower_product_from_another_start": {"about": "So in r²SCAN+rVV10 the whole adsorbate is at best metastable. The barrier to this wasn't calculated and may be high, and other products may lie lower.", "binding": "It is split into C3H9Si (bonded to the surface's N) and F (bonded to the surface's Ta). Within the adsorbate 1 Si–F bond opened.", "energy_from_the_same_zero_eV": {"r²SCAN+rVV10": -1.68, "rev-vdW-DF2": -1.29, "vdW-DF2": -1.21}}, "log10_of_the_desorption_rate_per_s": {"about": "Only an estimate, which takes the binding energy for the barrier. Its prefactor of 1e16 per second is assumed, and could be off by two or three powers of ten. Each 0.1 eV of error in the energy is about another, and r²SCAN+rVV10 mostly binds too strongly, so the true rate is probably higher, and may lie outside the range. A reaction may come first.", "150 °C": {"r²SCAN+rVV10": 5, "range_over_the_functionals": [5, 8]}, "300 °C": {"r²SCAN+rVV10": 8, "range_over_the_functionals": [8, 10]}}, "in_r²SCAN+rVV10": {"geometry": {"about": "A bond here is a distance within 0.4 Å of the sum of two covalent radii, or 0.3 Å with H.", "binding": "Its F is bonded to 1 Ta of the surface.", "bonds_to_the_surface": {"adsorbate F (which had bonds to 1 Si) to surface Ta (which had 5 N among its neighbours)": {"ang": [2.28], "bond_index_ICOBI": [0.2]}}, "height_of_its_lowest_F_over_the_outermost_N_ang": 1.59, "its_most_changed_bonds_free_and_adsorbed_ang": {"Si–F": [[1.61, 1.657]]}, "largest_move_in_the_slab_but_for_H_ang": {"N": 0.06}, "shortest_distance_to_its_periodic_images_ang": 8.21}, "parts_of_the_energy_eV": {"straining_the_slab": 0.04, "straining_the_adsorbate": 0.06, "joining_the_two_in_those_shapes": -1.03}, "rVV10's_term_within_the_whole_eV": -0.43, "bader_charges_e": {"net_on_the_adsorbate's_atoms": -0.04, "at_its_closest_bonds_before_and_after": {"adsorbate F (which had bonds to 1 Si)": [-0.88, -0.89], "surface Ta (which had 5 N among its neighbours)": [1.81, 1.92]}}, "dipole_of_the_free_adsorbate_debye": 1.78, "work_function_clean_and_covered_eV": [3.35, 2.65], "d_band_centre_of_the_clean_site_from_the_fermi_level_eV": {"Ta": 0.54}, "other_relaxed_structures": [{"binding": "Its F is bonded to 1 Ta of the surface.", "closest_bonds": ["adsorbate F (which had bonds to 1 Si) to surface Ta (which had 5 N among its neighbours), 2.27 Å"], "energy_from_the_same_zero_eV": -0.89}], "structure": {"about": "In Å, from the slab's nearest atom, with z along the outward normal.", "cell_ang": [[12.409, 0.0, 0.0], [0.0, 12.409, 0.0], [0.0, 0.0, 26.0]], "adsorbate": ["Si -0.98 0.63 3.54", "C -0.25 -0.23 5.01", "H -0.46 -1.30 4.98", "H -0.67 0.17 5.94", "H 0.83 -0.09 5.04", "C -0.55 2.43 3.47", "H 0.53 2.57 3.33", "H -1.08 2.94 2.65", "H -0.84 2.92 4.40", "C -2.79 0.30 3.34", "H -3.24 0.94 2.57", "H -3.33 0.51 4.27", "H -2.99 -0.75 3.08", "F -0.23 -0.12 2.26"], "nearest_atoms_of_the_slab": ["Ta 0.00 0.00 0.00", "N -4.78 1.51 0.29", "Ta -3.33 -0.13 -0.04", "N 1.45 1.53 0.61", "Ta 0.03 3.00 -0.04", "N -1.62 -1.61 0.11", "N -1.69 1.51 0.11", "N 1.50 -1.61 0.29", "N -1.61 4.61 0.13", "N -4.73 -1.60 0.69", "Ta -3.33 3.15 -0.03", "N 1.49 4.61 0.31", "Ta 2.88 0.07 0.00", "Ta 0.03 -3.24 -0.02", "Ta -3.32 -3.07 -0.03"]}}, "as_the_other_functionals_relaxed_it": {"rev-vdW-DF2": {"lattice_longer_by_percent": 0.4, "bond_from_its_F_to_Ta_ang": 2.3}, "vdW-DF2": {"lattice_longer_by_percent": 2.9, "bond_from_its_F_to_Ta_ang": 2.33, "note": "Relaxed again without the adsorbate, its slab ended 0.05 eV below its first form in this functional, and its energies count from that lower one."}}, "orbital_levels_from_the_vacuum_eV": {"about": "An empty level within 1.2 eV of the vacuum is left out.", "r²SCAN+rVV10": {"free_adsorbate": {"highest_filled": -7.49}}}, "runs_below": "They are those on the slab with its adsorbate, and any that ran out of memory. The references' had like inputs, and are left out with their warnings. The first steps were stopped after six on purpose, which the DFT code can call a failure.", "run_times": ["run in the DFT code that needed more memory, 20 runs: 126 to 566 s each on 8 vCPUs (AMD EPYC, Intel Xeon).", "relaxations with a learned potential, and not DFT (110 atoms): 36 s on one shared H100.", "search for poses with the learned potential PET-MAD-S 1.6.0 and D3 (110 atoms): 1,045 s on 16 vCPUs (AMD EPYC).", "r²SCAN+rVV10 first steps from several poses in the DFT code, 4 runs (110 atoms): 1,018 to 5,683 s each on 16 vCPUs (AMD EPYC, Intel Xeon).", "r²SCAN+rVV10 relaxation, 6 runs (110 atoms): 319 to 6,534 s each on 16 vCPUs (AMD EPYC, Intel Xeon).", "r²SCAN+rVV10 single point, 4 runs (110 atoms): 507 to 1,554 s each on 16 vCPUs (AMD EPYC, Intel Xeon).", "rev-vdW-DF2 relaxation, 2 runs (110 atoms): 2,077 to 3,266 s each on 16 vCPUs (Intel Xeon).", "rev-vdW-DF2 single point, 2 runs (110 atoms): 278 to 291 s each on 16 vCPUs (Intel Xeon).", "vdW-DF2 relaxation, 2 runs (110 atoms): 1,425 to 4,222 s each on 16 vCPUs (AMD EPYC, Intel Xeon).", "vdW-DF2 single point, 2 runs (110 atoms): 191 to 238 s each on 16 vCPUs (Intel Xeon)."]}